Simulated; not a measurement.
{"formula": "FePtSe4", "space_group": "C2/m", "property": "orbital make-up of the electronic states", "method": {"name": "r²SCAN+rVV10, with Löwdin's projections of the states", "program": "our DFT code", "known_error": "In our tests on 61 crystals, our DFT code and VASP agreed within 0.05 eV on a centre and 1 point on a share nine times in ten, but another choice of orbitals often changes a share by 10 to 60% of itself, and typically moves a centre by 0.1 eV, or by 0.3 for an early metal's d and 0.7 for a metal's p."}, "notes": ["Our DFT code projects the states on free atoms' orbitals, made orthogonal by Löwdin's method, and our own script averages over energy, so counts and shares are approximate.", "A shell's centre is the mean energy of the middle 80% of its filled states, over all its element's atoms, and its marks are the means around their 10% and 90% points. Its count includes its share of the bonds, so a formally empty shell has one too.", "Energies are from the Fermi level, and states are counted down to −12 eV, or −17 for Se 4p. A shell may have gaps between its marks, so its centre is a mean and needn't be a level. Weight in a distant band can pull a mark far out, and the centre too.", "Densities of states are of both spins, and are converged to about 5%, except beside narrow peaks and in dips. Those at the Fermi level are averaged over about 0.1 eV, so beside a steep edge they take in its tail.", "The rest of the states lies in shells that aren't named, such as most elements' outer s, or in no orbital, as between the atoms. Most metals' empty p shells aren't projected on, so their neighbours' counts and shares take in part of that weight.", "These states are calculated without spin–orbit coupling, which would split Pt 5d and Se 4p.", "The remaining notes are on the crystal's structure and ground state.", "Without a U, r²SCAN+rVV10 can turn an insulating sulfide or selenide with moments into a metal, as r²SCAN did GaV₄S₈ in our tests, though most such metals had no gap in HSE06 either.", "r²SCAN+rVV10 can give a metal moments that are too large, or that the real one lacks, and can choose the wrong order."], "caution": "The crystal's structure or ground state is in some doubt; see the notes after the results.", "structure": {"cell": {"a": 12.33, "b": 3.633, "c": 6.314, "beta": 121.08}, "sites": [["Fe", "2a", 0, 0, 0], ["Pt", "2d", 0, 0.5, 0.5], ["Se", "4i", 0.1242, 0, 0.7999], ["Se", "4i", 0.3779, 0, 0.7188]], "relaxed_in": "r²SCAN+rVV10", "starting_structure": "a calculated one from the Alexandria database"}, "values": {"filled_shells": {"Fe 3d": {"electrons_per_atom": 6.5, "centre_eV": -2.79, "lower_mark_eV": -4.7, "upper_mark_eV": -0.5}, "Pt 5d": {"electrons_per_atom": 8.4, "centre_eV": -4.25, "lower_mark_eV": -6.1, "upper_mark_eV": -2.0}, "Se 4p": {"electrons_per_atom": 4.3, "centre_eV": -3.58, "lower_mark_eV": -6.2, "upper_mark_eV": -1.0}}, "states_at_the_fermi_level_per_eV_per_atom": 0.34, "mean_states_per_eV_per_atom_in_ranges_from_the_fermi_level": {"−1.5 to 0 eV": 0.55, "−0.3 to 0 eV": 0.39, "0 to 0.3 eV": 0.32, "0 to 1.5 eV": 0.56}, "shares_at_the_fermi_level_percent": {"Fe 3d": 48, "Se 4p": 45, "Pt 5d": 3, "the rest": 4}, "states_at_the_fermi_level_per_eV_per_atom_of_its_element": {"Fe 3d": 0.97, "Pt 5d": 0.069, "Se 4p": 0.23}}, "ground_state": {"method": "r²SCAN+rVV10", "program": "our DFT code", "energy_above_hull_meV_per_atom": 68, "magnetic_order": "antiferromagnetic"}, "notes_on_the_results": {"notes": ["Within 1.5 eV of the Fermi level the density of states, per eV and atom and averaged over about 0.1 eV, is highest (0.84) at the lower end of that range. Within 1.5 eV of the Fermi level it is lowest (0.30) at +0.10 eV.", "The remaining notes are on the crystal's structure and ground state.", "Against the structure on which the magnetic orders were first compared, the lowest one's relaxation strains the crystal by up to 1.6%."]}, "run_times": {"this_property": ["Our DFT code, r²SCAN+rVV10 single point with density of states (12 atoms, 384 k-points, 4,536-point k-mesh for the density of states, spin-polarised): 28 min on 16 vCPUs (Intel Xeon)."]}}